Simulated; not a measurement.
{"material": "amorphous Hf₄₆Al₂₆La₁₅Zr₁₃ oxide", "nominal_atomic_percent": {"Al": 9.3, "Hf": 16.46, "La": 5.37, "O": 64.22, "Zr": 4.65}, "how_its_cells_were_made": "The learned potential PET-MAD-S 1.6 cooled 6 melts of about 100 atoms (starting temperature 4000 to 4500 K) at 88 to 99 K/ps, with its pressure corrected to DFT's, to 45% of their starting temperature, and then to 300 K in a few ps. VASP, in r²SCAN+rVV10 without spin, then relaxed each glass's atoms and volume at 0 K. Springs kept the hot anions from pairing. So fast a quench leaves more disorder than a real glass has, and the composition may really crystallise or unmix.", "cell": "Number 6 of 6. One cell's values scatter about the glass's.", "atoms_in_the_cell": {"Al": 9, "Hf": 16, "La": 5, "O": 63, "Zr": 5}, "structure": {"method": "A learned potential's quench, last relaxed in r²SCAN+rVV10 by our DFT code.", "cubic_cell_side_angstrom": 10.76, "positions_angstrom": {"Al": [[5.99, 9.03, 4.32], [6.29, 1.09, 6.5], [3.77, 7.83, 6.28], [4.09, 8.79, 9.94], [5.47, 4.65, 0.92], [6.2, 5.92, 3.86], [6.43, 6.79, 6.66], [3.25, 6.23, 3.6], [4.57, 10.75, 2.02]], "Hf": [[4.99, 6.16, 9.16], [1.13, 8.6, 8.82], [8.9, 10.75, 5.24], [10.52, 9.38, 2.77], [1.98, 6.92, 0.95], [8.66, 6.68, 8.73], [7.47, 1.25, 2.93], [3.16, 0.38, 4.54], [10.23, 1.97, 1.9], [3.44, 0.63, 7.67], [2.56, 3.08, 2.41], [8.29, 4.53, 1.46], [9.09, 10.23, 10.71], [1.15, 2.81, 5.33], [2.88, 3.12, 9.64], [10.52, 4.47, 9.83]], "La": [[2.1, 0.2, 0.2], [4.52, 3.79, 6.05], [8.39, 3.64, 6.39], [6.34, 1.7, 10.01], [6.75, 8.15, 1.09]], "O": [[4.05, 3.88, 1.56], [2.83, 7.42, 4.81], [8.57, 2.98, 2.8], [1.56, 2.52, 0.71], [4.58, 5.36, 4.27], [6.81, 3.63, 0.36], [0.04, 6.94, 8.78], [1.34, 8.6, 0.14], [0.08, 0.08, 1.37], [8.97, 8.95, 1.58], [6.58, 2.63, 7.36], [2.18, 4.37, 6.15], [6.96, 10.15, 10.49], [4.32, 9.57, 0.74], [3.59, 6.89, 2.04], [7.32, 1.74, 4.97], [10.52, 4.36, 5.37], [5.87, 1.1, 1.83], [7.4, 10.44, 6.51], [8.87, 5.62, 10.46], [3.7, 2.66, 7.86], [3.99, 1.5, 10.2], [4.6, 6.37, 7.11], [8.48, 1.11, 1.0], [1.91, 5.03, 3.23], [0.2, 6.88, 5.5], [4.64, 9.97, 3.62], [7.77, 7.87, 7.26], [8.6, 0.29, 8.78], [1.94, 1.13, 6.19], [8.5, 8.42, 9.71], [9.95, 9.12, 4.71], [1.49, 4.4, 8.69], [7.32, 10.12, 3.87], [6.34, 7.6, 3.36], [0.38, 9.64, 7.17], [9.68, 5.1, 7.81], [3.31, 7.18, 9.98], [6.83, 5.77, 8.22], [0.7, 7.53, 2.68], [9.48, 0.59, 3.39], [1.74, 1.38, 8.83], [0.66, 2.63, 3.37], [10.01, 1.54, 6.13], [3.01, 2.56, 4.38], [4.44, 4.39, 9.82], [3.14, 0.96, 2.41], [1.1, 5.3, 0.38], [10.02, 2.71, 8.81], [6.94, 5.55, 5.45], [5.92, 6.23, 0.19], [5.56, 8.26, 9.14], [2.98, 9.72, 8.94], [9.85, 3.47, 0.66], [3.16, 9.64, 6.16], [1.51, 10.02, 3.95], [9.17, 5.76, 2.81], [5.53, 8.23, 5.83], [5.5, 0.2, 8.08], [4.65, 1.12, 5.83], [2.1, 7.5, 7.26], [0.08, 10.27, 9.59], [6.52, 5.03, 2.41]], "Zr": [[10.58, 0.97, 8.12], [0.86, 5.64, 7.07], [7.12, 9.54, 8.39], [0.06, 5.81, 3.78], [1.17, 8.71, 5.54]]}}, "density": {"method": "The volume that VASP's r²SCAN+rVV10 gave after the learned potential's quench.", "known_error": "It was 4% from the measured density (root mean square) in 45 oxide glasses and dense films.", "g_per_cm3": 7.01}, "thermal_conductivity": {"method": "Calculated by the harmonic theory of Allen and Feldman, in r²SCAN+rVV10 without spin, by our plane-wave PAW DFT code. That relaxed the cell's atoms again at its volume, to 0.003 eV/Å, and found its force constants by perturbation theory, at 500 eV and Γ. They were interpolated to 4×4×4 wavevectors, with the long-ranged forces of the Born charges. A mode's diffusivity sums its couplings to the others by the heat flux, and we gave that sum's delta function a Gaussian's standard deviation of 1.2 meV, which is four spacings of the lower half of the modes. The modes have Bose–Einstein statistics, and the structure is frozen at every temperature. Anharmonicity, the long free paths of sound waves, any electrons' heat and a film's interfaces are left out.", "known_error": "It usually reads low, and it failed its check on films. For about 55 bulk oxide glasses at room temperature, it gave a median 0.8 of the measured value, and 0.65 to 1.1 for eight in ten. About a quarter of those were measured as diffusivities, which we multiplied by our own heat capacities. For 19 oxide and nitride films the median was 0.8 too, but that range was 0.5 to 1.6, and it predicted the changes between one laboratory's films no better than assuming none. In–Zn and In–Ga–Zn oxides read 0.45 to 0.75, and no oxide of Hf or Zr could be checked. Other temperatures are nearly unchecked, and the cold values can be much lower still, as Si₃N₄'s was at 100 K.", "at_300_k_w_per_m_k": 0.802, "along_x_y_and_z_at_300_k_w_per_m_k": [0.77, 0.78, 0.857], "by_temperature_w_per_m_k": {"100 K": 0.377, "150 K": 0.531, "200 K": 0.65, "250 K": 0.738, "300 K": 0.802, "400 K": 0.883, "500 K": 0.929, "600 K": 0.957}}, "dielectric_response": {"method": "Perturbation theory in r²SCAN+rVV10 by our DFT code, on a shifted 2×2×2 mesh, with the ions' part from the harmonic modes at Γ. One soft mode can dominate that part in a cell.", "known_error": "These weren't themselves checked against measurements. In 356 oxide cells both constants were a median 2% above those of a method in VASP, whose static constant erred by about 25% against measured oxides. That one was 1.6 to 1.8 times too high for five of nine films with much La or Zr, and only 0.4 to 0.6 of the four highest measured constants, those of Nb₂O₅, SrTa₂O₆, LaLuO₃ and a bismuth borate.", "electronic_dielectric_constant": 4.01, "static_dielectric_constant": 22.8, "mean_born_charges_e": {"Al": 2.93, "Hf": 4.84, "La": 4.26, "O": -2.37, "Zr": 4.89}}, "run_times": ["r²SCAN+rVV10 relaxation, perturbation theory with a field and Allen–Feldman sums in our DFT code (98 atoms): 705 s on 16 vCPUs (AMD EPYC)."]}